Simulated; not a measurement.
{"formula": "Zr2AlSi", "space_group": "Pmmn", "property": "plasma frequency and Fermi velocity", "method": {"name": "r²SCAN", "program": "The DFT code and BoltzTraP2 26.3.1", "known_error": "In our tests on 28 metals, its plasma frequencies missed the measured ones by 13% in the median and were mostly too high, most of all in the magnets Fe and FeSn, at 1.7 and 2.6 times the measured."}, "notes": ["BoltzTraP2 interpolated the bands from 245 irreducible k-points. The sums over the Fermi surface are at 300 K, without spin–orbit coupling. The plasma frequency is Drude's, unscreened. All electrons are taken to have one mean free path λ, which isn't calculated. Correlations that make electrons heavier are left out."], "values": {"plasma_frequency_eV": 3.48, "rms_fermi_velocity_1e5_m_per_s": 4.31, "resistivity_times_mean_free_path_1e-16_ohm_m2": 18.5, "lowest_plasma_frequency_eV": 2.8, "highest_plasma_frequency_eV": 4.43, "resistivity_times_mean_free_path_along_best_axis_1e-16_ohm_m2": 11.2, "resistivity_times_mean_free_path_along_worst_axis_1e-16_ohm_m2": 29.5}, "structure": {"origin_choice": 2, "cell": {"a": 3.838, "b": 3.846, "c": 10.181}, "sites": [["Zr", "2a", 0.25, 0.25, 0.1083], ["Zr", "2b", 0.25, 0.75, 0.3977], ["Al", "2a", 0.25, 0.25, 0.8274], ["Si", "2b", 0.25, 0.75, 0.671]], "relaxed_in": "r²SCAN", "starting_structure": "a calculated one from the Alexandria database"}, "ground_state": {"method": "r²SCAN", "program": "dft", "energy_above_hull_meV_per_atom": 27, "magnetic_order": "none"}, "notes_on_the_results": {"notes": ["The plasma frequency is 4.43 eV along b, 2.98 along a and 2.80 along c, with a root mean square of 3.48. On their own k-mesh, these sums have 0.47 states per eV and atom at the Fermi level.", "The resistivity times λ is 11.2 × 10⁻¹⁶ Ω m² along b, 25.7 along a and 29.5 along c, with a harmonic mean of 18.5."]}, "run_times": {"this_property": ["r²SCAN single point with band energies (8 atoms, 288 k-points, bands at 100 k-points): 18 s on 4 vCPUs (Intel Xeon).", "r²SCAN single point with band energies, 2 runs (8 atoms, 288 k-points): 8 s (bands at 245 k-points) and 11 s (bands at 320 k-points) on 16 vCPUs (Intel Xeon).", "BoltzTraP2, band interpolation and Boltzmann transport, 2 runs (8 atoms, 5 bands): 3 s (100 irreducible k-points) and 3 s (245 irreducible k-points) on 4 vCPUs (Intel Xeon).", "Together these used 6.7 vCPU-minutes."]}}